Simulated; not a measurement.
{"reaction": "Ge(NMe2)3(OiPr) → Ge(NMe2)2(OiPr) + NMe2", "what": "Loss of NMe2 from tris(dimethylamino)(isopropoxy)germane as a radical, in the gas", "ligands": {"NMe2": "dimethylamido", "OiPr": "isopropoxo"}, "about": "Each species is calculated as one uncharged molecule in vacuum, in its lowest form found, whatever its form in a real solid, liquid or vapour. Molecules are chosen to fill series, and some have never been made.", "series": ["Loss of NMe2 from M(NMe2)3(OiPr) as a radical, in the gas", "Loss of X from Ge(OiPr)X3 as a radical, in the gas", "Loss of NMe2 from Ge(NMe2)3Z as a radical, in the gas", "Loss of NMe2 from Ge(NMe2)ₙ(OiPr)₄₋ₙ as a radical, in the gas"], "method": {"program": "The DFT code, in Gaussian basis sets, with all electrons and scalar relativity (X2C).", "structures": "Shapes, conformers and spins were searched with the learned potential OrbMol-v2. The lowest few of each spin were then relaxed in PBE0-D3(BJ), which also gave the harmonic vibrations. That used x2c-TZVPPall on C and H, and the energies' basis on other atoms.", "energies": "Single points on those structures, each with a search for lower electronic states, in x2c-TZVPPall (quadruple zeta from K on) with added diffuse functions, and with no counterpoise correction. Open shells are unrestricted, and so is a singlet where that lowers it. Each species has the spin that is lowest in ωB97M-V, which is the main method. ωB97M(2) is a double hybrid.", "CCSD(T)": "On restricted Hartree–Fock orbitals, in x2c-TZVPPall, plus MP2's change on going to x2c-QZVPPall with added diffuse functions. Hf to Hg instead have cc-pwCVTZ-PP and cc-pwCVQZ-PP, with core potentials. The valence is correlated, with any shells just under it, and the rest is frozen. It isn't extrapolated to a complete basis.", "thermal_terms": "An ideal gas at 1 bar, of rigid rotors with PBE0-D3(BJ)'s unscaled harmonic vibrations. The entropy of modes under about 100 cm⁻¹ is damped by Grimme's formula. Only one conformer counts, so entropies and free energies of floppy molecules are rough. All the methods share these terms, and the spin–orbit shift.", "charges_and_bond_orders": "Intrinsic charges and spin populations come from the DFT code's own form of intrinsic atomic orbitals, and bond orders are Wiberg–Mayer indices in similar orbitals.", "spin_orbit_coupling": "Only degenerate radicals' first-order lowering is counted, from their PBE0 orbitals, or for a free atom from the DFT code's built-in PBE atom."}, "check_against_measurements": "This reaction counts as unchecked, as the check had too few cases like it. On 36 measured main-group bond enthalpies (nearly all to H, halogens or alkyls, and none of them to Ga or In), ωB97M-V is off by a mean of 10 kJ/mol (3.1%), and passes the marks that were set beforehand.", "check_of_the_search": "Of 139 random reactions that were searched again, with 2.5 times the effort and other random starts, 0 of 263 species and 2 of 32 saddles came out over 4 kJ/mol lower. The largest fall in a barrier was 41 kJ/mol (13%). The reaction enthalpies moved by a mean of 0.1 kJ/mol (0.04%). That leaves out 1 whose repeat hadn't ended.", "products_less_reactants": {"enthalpy_at_298_K_kJ_per_mol": {"ωB97M-V": 311.1, "PBE0-D3(BJ)": 291.4, "r²SCAN-D4": 266.5, "ωB97M(2)": 319.9, "CCSD(T)": 323.5}, "agreement": "The 5 values agree on its sign. They span 57 kJ/mol, or 18% of ωB97M-V's.", "its_parts_kJ_per_mol": {"ωB97M-V electronic energy": 325.7, "spin–orbit shift": 0.0, "PBE0-D3(BJ) zero-point energy": -17.8, "heating to 298 K": 3.2}, "PBE0-D3(BJ)_entropy_at_298_K_J_per_mol_K": 210, "ωB97M-V_Gibbs_energy_at_1_bar_kJ_per_mol": {"298 K": 248, "500 K": 206, "700 K": 164}, "D3(BJ)_dispersion's_part_of_PBE0's_value_kJ_per_mol": 25.4}, "the_broken_bond_in_PBE0-D3(BJ)": {"ligand": "NMe2", "distances_Å": {"Ge–N": 1.827}, "bond_order": 0.81, "relaxed_force_constant_N_per_m": 316, "ligand's_intrinsic_charge_e": -0.33, "ligand's_Bader_charge_e": -0.55, "electronic_energy_to_part_the_unrelaxed_fragments_kJ_per_mol": 315, "their_relaxation_afterwards_kJ_per_mol": {"the rest": -8, "the ligand": -2}}, "ceilings_on_the_rate": {"method": "A rough ceiling, as no path was searched: the equilibrium constant, times the rate at which the two products would rejoin if every collision of hard spheres 5 Å across did so, and at most kT/h. A barrier to rejoining, a change of spin or the need to line up makes the real rate lower, perhaps by powers of ten. It's the forward rate alone, in the high-pressure limit, so a small molecule at a reactor's pressure can be far slower, and a surface far faster. The rates aren't checked against measurements, and an error of 10 kJ/mol changes one 8-fold at 300 °C. The methods share their entropies, whose error can be tenfold too, and isn't in the spread.", "200 °C": {"log10_of_the_rate_per_s": {"ωB97M-V": -13.5, "PBE0-D3(BJ)": -11.4, "r²SCAN-D4": -8.6, "ωB97M(2)": -14.5, "CCSD(T)": -14.9}, "spread_across_methods_in_powers_of_ten": 6.3, "in_ωB97M-V": {"set_by": "the products' parting", "ΔH_kJ_per_mol": 310, "log10_of_the_prefactor_of_exp(−ΔH/RT)_per_s": 20.7}}, "300 °C": {"log10_of_the_rate_per_s": {"ωB97M-V": -7.6, "PBE0-D3(BJ)": -5.8, "r²SCAN-D4": -3.5, "ωB97M(2)": -8.4, "CCSD(T)": -8.7}, "spread_across_methods_in_powers_of_ten": 5.2, "in_ωB97M-V": {"set_by": "the products' parting", "ΔH_kJ_per_mol": 309, "log10_of_the_prefactor_of_exp(−ΔH/RT)_per_s": 20.6}}, "400 °C": {"log10_of_the_rate_per_s": {"ωB97M-V": -3.4, "PBE0-D3(BJ)": -1.9, "r²SCAN-D4": 0.1, "ωB97M(2)": -4.1, "CCSD(T)": -4.4}, "spread_across_methods_in_powers_of_ten": 4.4, "in_ωB97M-V": {"set_by": "the products' parting", "ΔH_kJ_per_mol": 308, "log10_of_the_prefactor_of_exp(−ΔH/RT)_per_s": 20.5}}}, "species": [{"species": "Ge(NMe2)3(OiPr)", "name": "tris(dimethylamino)(isopropoxy)germane", "formula": "C9H25GeN3O", "spin": "singlet", "starts_relaxed": {"by the learned potential": 40, "by DFT, until clearly higher": 2}, "in_PBE0-D3(BJ)": {"bonds_to_the_centre": [{"ligand": "NMe2", "count": 2, "distances_Å": {"Ge–N": 1.827}, "bond_order": 0.81, "relaxed_force_constant_N_per_m": 316, "ligand's_intrinsic_charge_e": -0.33}, {"ligand": "NMe2", "count": 1, "distances_Å": {"Ge–N": 1.811}, "bond_order": 0.86, "relaxed_force_constant_N_per_m": 358, "ligand's_intrinsic_charge_e": -0.31}, {"ligand": "OiPr", "count": 1, "distances_Å": {"Ge–O": 1.774}, "bond_order": 0.75, "relaxed_force_constant_N_per_m": 364, "ligand's_intrinsic_charge_e": -0.43}], "angles_degrees": {"N–Ge–N": [105, 107, 120], "N–Ge–O": [103, 106, 118]}, "centre's_charge_e": {"intrinsic": 1.39, "Bader": 2.27}, "dipole_moment_D": 0.95, "highest_filled_level_eV": -5.83, "orbital_gap_eV": 5.59, "zero_point_energy_kJ_per_mol": 907.6, "entropy_at_298_K_J_per_mol_K": 613, "strongest_harmonic_infrared_bands_[cm⁻¹,km/mol]": [[999, 354], [1158, 115], [1246, 155], [2967, 531], [3019, 241]], "atoms_Å": "Ge 0.000 0.000 0.000; C 2.363 1.108 1.076; N 0.930 1.011 1.205; C 0.328 2.220 1.709; H 2.827 1.258 2.059; H 2.677 1.947 0.436; H 2.774 0.191 0.651; H -0.757 2.118 1.746; H 0.565 3.102 1.094; H 0.683 2.427 2.726; C 0.572 -2.565 -1.045; N 0.834 -1.607 -0.002; C 1.354 -2.190 1.208; H 0.151 -2.067 -1.919; H -0.134 -3.347 -0.726; H 1.499 -3.068 -1.350; H 2.331 -2.655 1.027; H 1.478 -1.427 1.976; H 0.692 -2.972 1.611; C -1.170 1.426 -2.143; N -0.119 0.524 -1.737; C 1.117 0.723 -2.453; H -1.407 1.270 -3.202; H -2.072 1.239 -1.563; H -0.894 2.486 -2.023; H 0.962 0.557 -3.526; H 1.873 0.013 -2.115; H 1.526 1.739 -2.335; C -2.422 -2.012 1.536; C -2.055 -0.558 1.764; C -3.211 0.228 2.347; O -1.690 0.052 0.535; H -1.584 -2.562 1.105; H -2.703 -2.496 2.475; H -3.265 -2.078 0.846; H -1.211 -0.510 2.467; H -3.533 -0.201 3.298; H -4.056 0.212 1.655; H -2.927 1.268 2.515"}}, {"species": "Ge(NMe2)2(OiPr)", "name": "bis(dimethylamido)(isopropoxo)germanium", "formula": "C7H19GeN2O", "spin": "doublet", "⟨S²⟩_in_ωB97M-V": 0.757, "starts_relaxed": {"by the learned potential": 32, "by DFT, until clearly higher": 2}, "in_PBE0-D3(BJ)": {"bonds_to_the_centre": [{"ligand": "NMe2", "count": 2, "distances_Å": {"Ge–N": 1.846}, "bond_order": 0.98, "relaxed_force_constant_N_per_m": 263, "ligand's_intrinsic_charge_e": -0.19}, {"ligand": "OiPr", "count": 1, "distances_Å": {"Ge–O": 1.802}, "bond_order": 0.77, "relaxed_force_constant_N_per_m": 307, "ligand's_intrinsic_charge_e": -0.43}], "angles_degrees": {"N–Ge–N": [105], "N–Ge–O": [99, 109]}, "centre's_charge_e": {"intrinsic": 0.91, "Bader": 1.55}, "centre's_intrinsic_spin_population": 0.51, "dipole_moment_D": 0.69, "highest_filled_level_eV": -5.44, "orbital_gap_eV": 2.82, "zero_point_energy_kJ_per_mol": 687.1, "entropy_at_298_K_J_per_mol_K": 544, "strongest_harmonic_infrared_bands_[cm⁻¹,km/mol]": [[985, 205], [2963, 112], [2968, 162], [2984, 221], [3021, 104]], "atoms_Å": "Ge 0.000 0.000 0.000; C 1.668 -2.230 0.536; N 0.671 -1.684 -0.349; C 0.802 -2.120 -1.717; H 2.695 -1.994 0.224; H 1.512 -1.855 1.548; H 1.576 -3.323 0.558; H 0.029 -1.662 -2.332; H 0.675 -3.209 -1.764; H 1.787 -1.887 -2.146; C -1.805 -0.697 2.070; N -0.546 -0.057 1.769; C -0.236 1.041 2.650; H -2.661 -0.007 2.027; H -1.775 -1.119 3.082; H -1.993 -1.512 1.370; H -0.119 0.680 3.679; H 0.702 1.515 2.355; H -1.015 1.819 2.664; C -1.955 2.060 -2.089; C -2.354 1.036 -1.044; C -3.748 0.493 -1.282; O -1.459 -0.061 -1.056; H -1.962 1.601 -3.081; H -0.948 2.436 -1.895; H -2.644 2.907 -2.094; H -2.338 1.522 -0.055; H -3.794 -0.002 -2.254; H -4.010 -0.237 -0.515; H -4.488 1.296 -1.266"}}, {"species": "NMe2", "name": "dimethylaminyl radical", "formula": "C2H6N", "smiles": "C[N]C", "spin": "doublet", "⟨S²⟩_in_ωB97M-V": 0.754}], "run_times": ["search over shapes, conformers and spins, with the learned potential OrbMol-v2, 3 runs (9 to 39 atoms): 11 to 712 s each on 4 vCPUs (AMD EPYC).", "PBE0-D3(BJ) relaxations and vibrations, in the DFT code, 2 runs (30 to 39 atoms): 664 to 708 s each on 16 vCPUs (AMD EPYC, Intel Xeon).", "single points in four functionals, with PBE0's charges and bond orders, in the DFT code, 2 runs (30 to 39 atoms): 141 to 270 s each on 16 vCPUs (AMD EPYC).", "PBE0-D3(BJ) relaxations and vibrations, in the DFT code (9 atoms): 16 s on 4 vCPUs (AMD EPYC).", "single points in four functionals, with PBE0's charges and bond orders, in the DFT code (9 atoms): 31 s on 4 vCPUs (AMD EPYC).", "CCSD(T) in a triple-zeta basis, and MP2 in a quadruple-zeta one, in the DFT code, 2 runs (30 to 39 atoms): 86 to 136 s each on one H200.", "CCSD(T) in a triple-zeta basis, and MP2 in a quadruple-zeta one, in the DFT code (9 atoms): 28 s on 8 vCPUs (AMD EPYC).", "PBE0-D3(BJ) single points of the two unrelaxed fragments, in the DFT code (30 atoms): 14 s on 16 vCPUs (AMD EPYC)."]}